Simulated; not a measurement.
{"material": "amorphous SiO₂/largely crystalline HfO₂ with an oxide layer of 75% Ba and 25% Sr", "family": "dipole layers between amorphous silica and largely crystalline hafnia", "design": {"dopant": "Sr", "codopant": "Ba", "share": 75}, "added_cations_1e14_per_cm2": {"Ba": 5.44, "Sr": 1.81}, "method": "Learned potentials made this structure. NEP89 quenched the two films, and PET-MAD relaxed them, and then, with every mass set to 25 u, melted the middle of the stack at 5000 K, held it at 3200 K for 4.5 ps, cooled it to 1400 K in 9 ps and then to 100 K, and relaxed it. r²SCAN at 500 eV (PAW, Γ point, dipole correction) then relaxed it for up to 12 steps, towards 0.12 eV/Å. Atoms tagged 0 stayed where the potentials put them, and those tagged 2 moved as one body. The undoped stacks' and crystalline oxides' values were calculated beforehand in the DFT code, with the same PAW files. A threshold shift is the vacuum step of a blank, which is the same stack with a layer of HfO₂, less this stack's.", "check_against_measurements": "This method missed its check: for six elements, differences between mean shifts were 0.32 V off, where 0.25 was allowed and predicting no change gives 0.44. That supports a large change's direction, and not its size. The other quantities are unchecked. No measured shift was compared for Ba. Measured with Sr alone, in other stacks: the most negative of five caps of unknown dose (Kirsch et al., Applied Physics Letters, 2008), whose shifts were 0.25 to 0.6 V in size (Sivasubramani et al., VLSI Symposium 2007).", "limits": "There is no silicon channel, gate metal or fixed charge, and the layer was put at the interface by hand. The potentials have no explicit long-range electrostatics. PET-MAD's energies favour large dipoles more than r²SCAN's do, so it probably exaggerates differences between layers. The slab's free faces can set its gap. The melt's height is fixed by an assumed volume for each oxide, which the added thickness mostly repeats.", "note": "This is one small glass. Its step scatters from glass to glass by 0.6 to 1.2 V, depending on the layer, so only the mean of many is a prediction. A state's shares are as the DFT code divides it among the atoms, and another division would give other shares.", "zero_of_the_shifts": "The blank only adds HfO₂ to HfO₂, which should shift nothing, yet its vacuum step lies 0.26 ± 0.05 V from that of the stack with no layer, for an unknown cause. So the zero of these shifts is unsure by about that much, and those from the blank were mostly more negative than the measured ones.", "threshold_shift_of_all_cells_V": {"mean": -1.369, "standard_error": 0.078, "cells": 128, "mean_from_the_stack_with_no_layer": -1.104}, "r2SCAN": {"vacuum_step_hafnia_less_silica_eV": 1.694, "slab_gap_eV": 3.096, "highest_filled_state_shares": {"Si": 0.0, "O": 0.96, "Hf": 0.04, "Sr": 0.0, "Ba": 0.0}, "lowest_empty_state_shares": {"Si": 0.26, "O": 0.68, "Hf": 0.0, "Sr": 0.05, "Ba": 0.01}, "threshold_shift_V": -2.091, "largest_force_left_eV_per_angstrom": 0.117, "dopants": {"Ba": {"effective_coordination_number": 5.83, "oxygen_bond_angstrom": 2.705, "share_of_its_oxygens_on_Si": 0.42, "share_of_its_oxygens_on_Hf": 0.64}, "Sr": {"effective_coordination_number": 4.28, "oxygen_bond_angstrom": 2.484, "share_of_its_oxygens_on_Si": 0.78, "share_of_its_oxygens_on_Hf": 0.22}}, "Si_O_Si_bridges": 43, "oxygens_on_one_Si": 10, "O_O_bonds": 0}, "structure_from_the_learned_potentials": {"cell_angstrom": [10.5, 10.5, 31.0], "elements": "Si O O Si Si Si Si O O Si Si O Si O O O O O O Si O O Si O O O O Si O Si O Si O O O O O O Si O O O Si O Si O Si Si O Si O Si Si O O Si O O O O O O O Si O Si O O O O O O O O O O Hf O O O O O O Hf Hf O Hf Hf Hf Hf O Hf O O Hf Hf Hf O O O O O O Hf Hf O O O O O O O Hf O O Hf O O O O O Hf O Hf O O O O O O O Hf O Hf O Hf Hf O O O Hf O Hf Hf Sr Ba Sr Ba O O O Ba Ba Ba O O O O Ba O", "tags": "1110011111001010100011011001101010001010101110000111001010011011011101011112112112111111121112112111212211211121221112212111221212211211211122111111111111111111", "positions_angstrom": [[9.582, 0.875, 13.99], [2.588, 5.525, 12.862], [2.098, 10.42, 11.449], [3.596, 3.694, 6.815], [5.059, 10.08, 8.635], [7.408, 7.609, 11.088], [1.13, 4.663, 13.142], [0.697, 1.051, 13.807], [9.004, 0.783, 12.375], [1.516, 9.015, 12.054], [6.963, 6.134, 8.402], [6.933, 4.547, 8.693], [9.306, 10.063, 11.326], [4.485, 0.013, 5.424], [4.495, 3.642, 13.436], [4.47, 0.942, 7.938], [3.273, 0.604, 14.249], [0.477, 1.61, 8.082], [4.698, 9.013, 7.487], [1.615, 8.083, 7.273], [1.893, 3.264, 12.684], [10.172, 5.942, 9.548], [4.222, 6.594, 6.768], [5.89, 0.943, 14.318], [8.632, 3.997, 10.581], [10.227, 4.294, 7.424], [6.672, 10.283, 8.801], [3.483, 0.502, 10.895], [3.595, 4.321, 10.859], [5.058, 1.201, 6.421], [9.282, 9.97, 14.672], [3.952, 9.093, 6.023], [9.891, 0.035, 9.894], [4.401, 7.62, 5.487], [2.312, 8.982, 6.064], [0.42, 6.954, 7.201], [2.14, 7.79, 11.321], [8.428, 6.353, 7.699], [3.04, 3.395, 9.636], [5.656, 6.439, 7.51], [8.501, 6.5, 11.516], [4.059, 3.789, 8.362], [1.759, 0.035, 14.501], [3.139, 1.846, 10.068], [7.381, 3.323, 9.682], [4.502, 2.638, 5.971], [7.608, 0.792, 7.902], [0.862, 3.185, 7.899], [8.03, 2.126, 8.774], [5.863, 7.808, 13.671], [4.576, 0.749, 12.041], [9.48, 5.339, 10.876], [9.959, 5.845, 7.94], [2.048, 3.235, 6.798], [7.976, 9.108, 11.126], [10.395, 0.1, 8.335], [6.749, 7.152, 9.662], [1.39, 3.783, 9.325], [3.802, 5.15, 6.166], [4.206, 9.804, 9.971], [1.728, 9.063, 13.705], [8.996, 0.065, 7.473], [8.858, 2.129, 14.787], [3.328, 4.071, 12.498], [0.916, 9.347, 8.074], [4.708, 0.206, 13.576], [6.254, 2.842, 10.641], [7.199, 7.992, 14.534], [6.688, 1.162, 6.586], [0.013, 5.084, 12.056], [2.917, 7.122, 7.682], [6.101, 7.468, 12.052], [3.882, 2.418, 21.484], [1.097, 1.835, 18.714], [6.072, 1.518, 20.667], [6.764, 0.254, 25.576], [6.405, 6.309, 16.109], [7.368, 5.235, 17.537], [8.694, 6.031, 23.936], [6.585, 2.808, 16.803], [9.717, 4.043, 17.723], [9.958, 3.99, 23.194], [3.12, 10.418, 19.012], [8.3, 3.663, 16.31], [1.453, 8.958, 17.388], [6.311, 6.287, 19.588], [2.724, 1.794, 19.784], [5.159, 6.802, 21.068], [0.241, 2.374, 22.256], [5.292, 5.831, 24.445], [9.094, 7.536, 21.843], [5.564, 2.262, 22.6], [3.952, 10.224, 21.697], [3.605, 9.422, 24.404], [5.822, 10.016, 20.915], [10.313, 6.01, 22.558], [7.631, 7.609, 23.229], [5.256, 0.528, 17.204], [6.278, 8.084, 17.069], [2.218, 7.828, 18.925], [6.677, 4.832, 25.419], [0.941, 8.24, 21.193], [0.397, 7.532, 23.7], [5.524, 9.873, 24.385], [2.621, 8.967, 20.53], [6.61, 8.332, 21.599], [7.438, 2.697, 23.486], [6.181, 6.08, 22.659], [6.895, 3.558, 19.55], [3.495, 7.627, 21.988], [2.016, 2.494, 23.32], [1.51, 10.493, 16.052], [2.769, 0.566, 23.148], [6.09, 7.901, 24.556], [3.42, 8.648, 16.628], [4.776, 9.217, 17.898], [4.063, 5.152, 20.443], [6.41, 0.286, 22.768], [4.65, 4.118, 23.422], [4.751, 5.389, 16.944], [3.538, 6.562, 24.947], [2.948, 4.094, 22.259], [1.6, 3.484, 20.851], [9.941, 0.788, 19.273], [8.573, 9.288, 23.847], [9.917, 0.822, 23.291], [4.665, 8.479, 19.859], [8.929, 2.418, 25.525], [10.235, 9.636, 18.217], [1.865, 5.657, 22.913], [4.485, 1.308, 23.972], [8.85, 3.942, 19.492], [9.777, 5.402, 20.452], [8.207, 0.946, 24.406], [1.561, 0.71, 21.259], [10.201, 9.3, 22.471], [8.331, 4.073, 24.62], [9.538, 2.472, 20.612], [0.688, 7.435, 16.509], [7.763, 5.075, 15.015], [2.488, 7.69, 23.703], [1.483, 9.621, 23.452], [6.37, 1.644, 18.617], [5.459, 4.7, 18.744], [7.338, 10.278, 15.941], [4.085, 2.482, 15.968], [3.994, 6.89, 10.538], [2.818, 6.544, 15.31], [8.393, 1.597, 18.269], [5.172, 6.539, 14.367], [10.381, 9.026, 11.963], [9.708, 7.359, 14.367], [6.938, 3.031, 12.992], [8.524, 7.898, 19.373], [4.856, 9.082, 13.589], [0.66, 4.98, 14.602], [6.603, 10.078, 19.059], [4.306, 2.833, 18.679], [1.487, 5.416, 18.931], [9.335, 10.138, 20.788]]}, "structure_after_r2SCAN": {"cell_angstrom": [10.5, 10.5, 31.0], "elements": "Si O O Si Si Si Si O O Si Si O Si O O O O O O Si O O Si O O O O Si O Si O Si O O O O O O Si O O O Si O Si O Si Si O Si O Si Si O O Si O O O O O O O Si O Si O O O O O O O O O O Hf O O O O O O Hf Hf O Hf Hf Hf Hf O Hf O O Hf Hf Hf O O O O O O Hf Hf O O O O O O O Hf O O Hf O O O O O Hf O Hf O O O O O O O Hf O Hf O Hf Hf O O O Hf O Hf Hf Sr Ba Sr Ba O O O Ba Ba Ba O O O O Ba O", "tags": "1110011111001010100011011001101010001010101110000111001010011011011101011112112112111111121112112111212211211121221112212111221212211211211122111111111111111111", "positions_angstrom": [[9.618, 0.798, 14.046], [2.673, 5.418, 12.908], [2.121, 10.381, 11.486], [3.596, 3.694, 6.815], [5.059, 10.08, 8.635], [7.456, 7.565, 11.128], [1.169, 4.608, 13.126], [0.739, 0.971, 13.921], [9.062, 0.742, 12.408], [1.536, 8.976, 12.091], [6.963, 6.134, 8.402], [6.933, 4.547, 8.693], [9.336, 10.031, 11.342], [4.485, 0.013, 5.424], [4.51, 3.481, 13.483], [4.47, 0.942, 7.938], [3.307, 0.484, 14.3], [0.477, 1.61, 8.082], [4.698, 9.013, 7.487], [1.615, 8.083, 7.273], [1.892, 3.183, 12.688], [10.217, 5.967, 9.53], [4.222, 6.594, 6.768], [5.926, 0.794, 14.368], [8.711, 4.0, 10.52], [10.227, 4.294, 7.424], [6.672, 10.283, 8.801], [3.495, 0.475, 10.922], [3.617, 4.22, 10.902], [5.058, 1.201, 6.421], [9.301, 9.882, 14.689], [3.952, 9.093, 6.023], [9.89, 0.024, 9.897], [4.401, 7.62, 5.487], [2.312, 8.982, 6.064], [0.42, 6.954, 7.201], [2.146, 7.745, 11.356], [8.428, 6.353, 7.699], [3.044, 3.361, 9.644], [5.656, 6.439, 7.51], [8.587, 6.482, 11.521], [4.059, 3.789, 8.362], [1.793, -0.076, 14.585], [3.129, 1.806, 10.069], [7.416, 3.339, 9.691], [4.502, 2.638, 5.971], [7.608, 0.792, 7.902], [0.862, 3.185, 7.899], [8.03, 2.126, 8.774], [5.891, 7.724, 13.763], [4.586, 0.715, 12.076], [9.554, 5.331, 10.856], [9.959, 5.845, 7.94], [2.048, 3.235, 6.798], [7.998, 9.077, 11.147], [10.395, 0.1, 8.335], [6.776, 7.117, 9.7], [1.39, 3.783, 9.325], [3.802, 5.15, 6.166], [4.22, 9.813, 9.974], [1.73, 8.988, 13.736], [8.996, 0.065, 7.473], [8.893, 2.039, 14.835], [3.355, 3.926, 12.542], [0.916, 9.347, 8.074], [4.73, 0.108, 13.596], [6.309, 2.882, 10.685], [7.208, 7.954, 14.622], [6.688, 1.162, 6.586], [0.136, 5.061, 11.98], [2.917, 7.122, 7.682], [6.205, 7.354, 12.146], [3.874, 2.117, 21.669], [1.115, 1.553, 18.897], [6.078, 1.215, 20.863], [6.736, -0.091, 25.766], [6.375, 6.097, 16.229], [7.365, 5.027, 17.601], [8.666, 5.685, 24.126], [6.696, 2.505, 16.92], [9.707, 3.793, 17.865], [9.93, 3.645, 23.384], [3.168, 10.142, 19.192], [8.297, 3.527, 16.422], [1.468, 8.77, 17.472], [6.356, 5.99, 19.764], [2.744, 1.498, 19.971], [5.153, 6.493, 21.227], [0.188, 2.031, 22.449], [5.264, 5.485, 24.635], [9.066, 7.192, 22.032], [5.542, 1.935, 22.805], [3.913, 9.908, 21.872], [3.577, 9.076, 24.594], [5.789, 9.708, 21.108], [10.274, 5.668, 22.761], [7.603, 7.263, 23.419], [5.308, 0.266, 17.343], [6.312, 7.846, 17.207], [2.121, 7.606, 19.029], [6.649, 4.486, 25.609], [0.942, 7.868, 21.385], [0.369, 7.186, 23.89], [5.496, 9.528, 24.575], [2.597, 8.642, 20.699], [6.575, 8.02, 21.789], [7.41, 2.352, 23.676], [6.125, 5.749, 22.832], [6.895, 3.294, 19.662], [3.478, 7.303, 22.158], [1.988, 2.148, 23.51], [1.595, 10.333, 16.143], [2.741, 0.22, 23.338], [6.062, 7.556, 24.746], [3.454, 8.391, 16.777], [4.808, 8.966, 18.064], [4.062, 4.904, 20.462], [6.382, -0.059, 22.958], [4.622, 3.772, 23.612], [4.757, 5.117, 17.053], [3.51, 6.216, 25.137], [2.875, 3.7, 22.557], [1.592, 3.166, 21.065], [9.977, 0.476, 19.478], [8.545, 8.942, 24.037], [9.889, 0.477, 23.481], [4.637, 8.154, 20.007], [8.901, 2.072, 25.715], [10.237, 9.383, 18.325], [1.837, 5.311, 23.103], [4.457, 0.962, 24.162], [8.864, 3.596, 19.64], [9.752, 5.047, 20.638], [8.179, 0.601, 24.596], [1.541, 0.398, 21.422], [10.176, 8.949, 22.681], [8.303, 3.728, 24.81], [9.53, 2.146, 20.807], [0.713, 7.337, 16.463], [7.692, 4.899, 15.076], [2.46, 7.344, 23.893], [1.455, 9.275, 23.642], [6.383, 1.358, 18.821], [5.44, 4.449, 18.908], [7.386, 10.132, 16.049], [4.186, 2.239, 16.139], [4.04, 6.734, 10.904], [2.826, 6.258, 15.513], [8.409, 1.292, 18.538], [5.16, 6.47, 14.444], [10.409, 8.986, 11.952], [9.718, 7.286, 14.406], [6.971, 2.893, 13.08], [8.519, 7.623, 19.557], [4.871, 8.98, 13.535], [0.645, 4.913, 14.565], [6.566, 9.784, 19.25], [4.352, 2.53, 18.83], [1.496, 5.151, 19.276], [9.367, 9.788, 20.965]]}, "run_times": ["melt and quench of 2 cells with the learned potential PET-MAD, 64 runs (160 atoms): 3,698 to 8,943 s each on 4 vCPUs (AMD EPYC, Intel Xeon).", "r²SCAN relaxation, 128 runs (160 atoms): 133 to 767 s each on 16 vCPUs (AMD EPYC, Intel Xeon).", "HSE06 single point, 4 runs (160 atoms): 456 to 1,087 s each on 16 vCPUs (AMD EPYC, Intel Xeon)."]}